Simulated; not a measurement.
{"formula": "Ba6Sn2N", "space_group": "P2_1/c", "property": "Mössbauer parameters", "of": {"nucleus": "119Sn"}, "method": {"name": "r²SCAN", "program": "dft", "known_error": "In our tests its isomer shifts missed 27 measured ones by 0.12 mm/s on average, and its splittings were typically a quarter off, and too large for tin(II)."}, "notes": ["The parameters are for atoms at rest. Velocities are for the γ ray of 23.87 keV. The splitting has the sign of eQVzz, for the excited level's tabulated quadrupole moment Q of −132 mb (Stone, IAEA, INDC(NDS)-0833, 2021).", "The hyperfine field rests on the calculated magnetic order, leaves out its orbital and dipolar parts, and isn't given as a value. At Sb in Pd₂MnSb it was 15% too large (Phys. Rev. C 13, OSTI 7362589).", "The isomer shift is against CaSnO₃ or SnO₂, from the density at the nucleus by a straight line that is fitted to the measured shifts of 27 sites. How well it ranks similar crystals hasn't been tested.", "Spin–orbit coupling is left out, which can move the gradients at and beside Sn. In our tests it moved some heavy elements' by next to nothing, and Bi's in Bi₂Se₃ by over half.", "The gradients are those of the magnetic state, whose order, uneven filling of the orbitals or slight distortion can give a site a gradient or an asymmetry that the structure's symmetry forbids.", "Where the asymmetry is near 1, the signs and Vzz's axis say little.", "The remaining notes are on the crystal's structure and ground state.", "r²SCAN can choose the wrong magnetic order, or give one to a crystal that really has none."], "caution": "The crystal's structure or ground state is in some doubt; see the notes after the results.", "structure": {"cell": {"a": 7.964, "b": 7.929, "c": 13.79, "beta": 125.28}, "sites": [["Ba", "4e", 0.1751, 0.0053, 0.2371], ["Ba", "4e", 0.2401, 0.7339, 0.031], ["Ba", "4e", 0.2973, 0.211, 0.0332], ["Sn", "4e", 0.2554, 0.023, 0.7496], ["N", "2a", 0, 0, 0]], "relaxed_in": "r²SCAN", "starting_structure": "a calculated one from the Alexandria database"}, "values": {"sites": {"Sn": {"isomer_shift_mm_per_s": 1.92, "quadrupole_splitting_mm_per_s": 0.33, "Vzz_1e21_V_per_m2": -3.48, "asymmetry": 0.95, "Vzz_axis": "at 50° to its shortest bond (to Ba)", "contact_hyperfine_field_T": null}}}, "ground_state": {"method": "r²SCAN", "program": "dft", "energy_above_hull_meV_per_atom": 0, "magnetic_order": "ferromagnetic", "kind_of_order_is_decided_in_this_method": false}, "notes_on_the_results": {"notes": ["At Sn the calculation gives a contact hyperfine field of +2.5 T, counted as positive along the crystal's net spin moment.", "By Löwdin's projections, Sn's valence shell holds 1.42 s and 3.24 p electrons, of which the p orbital along the axis of Vzz holds 1.09 electrons, and the two across it 1.08 each on average. These counts move charge from anions to cations, so they compare only between sites with like neighbours, and to about 0.03 electron. In our tests an imbalance of under 0.2 electron followed the gradient poorly. In a few test crystals an s electron was worth about +3.6 mm/s of shift, and a p electron −0.4.", "The remaining notes are on the crystal's structure and ground state.", "The magnetic order is undecided, since a rougher run with opposed spins, which are slight within the atomic spheres, ended near or below parallel spins and wasn't followed up.", "In r²SCAN, a gap as narrow as this crystal's is often half the real one, or less."]}, "run_times": {"this_property": ["r²SCAN single point with electric field gradients (18 atoms, 60 k-points, spin-polarised): 45 s on 16 vCPUs (AMD EPYC).", "r²SCAN single point (18 atoms, 60 k-points, spin-polarised): 62 s on 16 vCPUs (AMD EPYC).", "Together these used 29 vCPU-minutes."]}}